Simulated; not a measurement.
{"formula": "La3NiGeS7", "space_group": "P1", "property": "electric field gradients and quadrupole couplings", "method": {"name": "r²SCAN", "program": "our DFT code", "known_error": "In our tests on 74 crystals, none a known magnet or with a U, 83 quadrupole couplings lay typically 10% from the measured ones, but small ones can be far off, and in four salts with nearly degenerate d orbitals Fe's Mössbauer splittings were mostly 1.6 to 3 times too large."}, "notes": ["The gradients are for atoms at rest. Vzz is the tensor's principal value of largest size. A coupling is the size of eQVzz/h, for the isotope's tabulated quadrupole moment Q (Stone, IAEA, INDC(NDS)-0833, 2021). A site's number counts its element's sites in the structure's order.", "The gradients are those of the magnetic state, whose order, uneven filling of the orbitals or slight distortion can give a site a gradient or an asymmetry that the structure's symmetry forbids. Where it makes a site's atoms differ, the largest is given. An NQR line leaves out the hyperfine field of that order, which would split it.", "The remaining notes are on the crystal's structure and ground state.", "r²SCAN can choose the wrong magnetic order, or give one to a crystal that really has none."], "caution": "Some of these results are doubtful; see the notes after them.", "values": {"sites": {"La1": {"Vzz_1e21_V_per_m2": -9.74, "asymmetry": 0.91, "Vzz_axis": "at 46° to its shortest bond (to S)", "isotope": "139La", "quadrupole_coupling_size_MHz": 48.5, "highest_NQR_line_MHz": 9.47}, "La2": {"Vzz_1e21_V_per_m2": -9.65, "asymmetry": 0.93, "Vzz_axis": "at 46° to its shortest bond (to S)", "isotope": "139La", "quadrupole_coupling_size_MHz": 48.1, "highest_NQR_line_MHz": 9.35}, "La3": {"Vzz_1e21_V_per_m2": 8.23, "asymmetry": 0.99, "isotope": "139La", "quadrupole_coupling_size_MHz": 41.0, "highest_NQR_line_MHz": 7.85}, "La4": {"Vzz_1e21_V_per_m2": 8.64, "asymmetry": 0.96, "Vzz_axis": "at 53° to its shortest bond (to S)", "isotope": "139La", "quadrupole_coupling_size_MHz": 43.1, "highest_NQR_line_MHz": 8.31}, "La5": {"Vzz_1e21_V_per_m2": -8.74, "asymmetry": 0.93, "Vzz_axis": "at 45° to its shortest bond (to S)", "isotope": "139La", "quadrupole_coupling_size_MHz": 43.5, "highest_NQR_line_MHz": 8.46}, "La6": {"Vzz_1e21_V_per_m2": -9.59, "asymmetry": 0.88, "Vzz_axis": "at 45° to its shortest bond (to S)", "isotope": "139La", "quadrupole_coupling_size_MHz": 47.8, "highest_NQR_line_MHz": 9.39}, "Ni1": {"Vzz_1e21_V_per_m2": 7.8, "asymmetry": 0.76, "isotope": "61Ni", "quadrupole_coupling_size_MHz": 30.6, "highest_NQR_line_MHz": 16.7}, "Ni2": {"Vzz_1e21_V_per_m2": 19.7, "asymmetry": 0.1, "isotope": "61Ni", "quadrupole_coupling_size_MHz": 77.3, "highest_NQR_line_MHz": 38.7}, "Ge1": {"Vzz_1e21_V_per_m2": -2.71, "asymmetry": 0.18, "isotope": "73Ge", "quadrupole_coupling_size_MHz": 12.8, "highest_NQR_line_MHz": 2.13}, "Ge2": {"Vzz_1e21_V_per_m2": -1.8, "asymmetry": 0.18, "isotope": "73Ge", "quadrupole_coupling_size_MHz": 8.55, "highest_NQR_line_MHz": 1.42}, "S1": {"Vzz_1e21_V_per_m2": 3.38, "asymmetry": 0.8, "isotope": "33S", "quadrupole_coupling_size_MHz": 5.67, "highest_NQR_line_MHz": 3.12}, "S2": {"Vzz_1e21_V_per_m2": 3.1, "asymmetry": 0.8, "isotope": "33S", "quadrupole_coupling_size_MHz": 5.21, "highest_NQR_line_MHz": 2.87}, "S3": {"Vzz_1e21_V_per_m2": 3.31, "asymmetry": 0.82, "isotope": "33S", "quadrupole_coupling_size_MHz": 5.56, "highest_NQR_line_MHz": 3.07}, "S4": {"Vzz_1e21_V_per_m2": 13.7, "asymmetry": 0.08, "isotope": "33S", "quadrupole_coupling_size_MHz": 23.0, "highest_NQR_line_MHz": 11.5}, "S5": {"Vzz_1e21_V_per_m2": 13.4, "asymmetry": 0.11, "isotope": "33S", "quadrupole_coupling_size_MHz": 22.4, "highest_NQR_line_MHz": 11.2}, "S6": {"Vzz_1e21_V_per_m2": 13.4, "asymmetry": 0.1, "isotope": "33S", "quadrupole_coupling_size_MHz": 22.5, "highest_NQR_line_MHz": 11.2}, "S7": {"Vzz_1e21_V_per_m2": 13.5, "asymmetry": 0.0, "isotope": "33S", "quadrupole_coupling_size_MHz": 22.7, "highest_NQR_line_MHz": 11.3}, "S8": {"Vzz_1e21_V_per_m2": 4.62, "asymmetry": 0.54, "isotope": "33S", "quadrupole_coupling_size_MHz": 7.74, "highest_NQR_line_MHz": 4.06}, "S9": {"Vzz_1e21_V_per_m2": 2.62, "asymmetry": 0.48, "isotope": "33S", "quadrupole_coupling_size_MHz": 4.4, "highest_NQR_line_MHz": 2.28}, "S10": {"Vzz_1e21_V_per_m2": 3.4, "asymmetry": 0.44, "isotope": "33S", "quadrupole_coupling_size_MHz": 5.71, "highest_NQR_line_MHz": 2.94}, "S11": {"Vzz_1e21_V_per_m2": 13.8, "asymmetry": 0.05, "isotope": "33S", "quadrupole_coupling_size_MHz": 23.2, "highest_NQR_line_MHz": 11.6}, "S12": {"Vzz_1e21_V_per_m2": 13.7, "asymmetry": 0.03, "isotope": "33S", "quadrupole_coupling_size_MHz": 22.9, "highest_NQR_line_MHz": 11.5}, "S13": {"Vzz_1e21_V_per_m2": 13.7, "asymmetry": 0.04, "isotope": "33S", "quadrupole_coupling_size_MHz": 22.9, "highest_NQR_line_MHz": 11.5}, "S14": {"Vzz_1e21_V_per_m2": 13.8, "asymmetry": 0.01, "isotope": "33S", "quadrupole_coupling_size_MHz": 23.1, "highest_NQR_line_MHz": 11.5}}}, "structure": {"cell": {"a": 5.9, "b": 10.365, "c": 10.368, "alpha": 60.11, "beta": 89.91, "gamma": 89.92}, "sites": [["La", "1a", 0, 0, 0], ["La", "1a", 0, 0.8979, 0.5207], ["La", "1a", 0.4937, 0.5381, 0.747], ["La", "1a", 0.4951, 0.6458, 0.2336], ["La", "1a", 0.4977, 0.1291, 0.6435], ["La", "1a", 0.9994, 0.4174, 0.1039], ["Ni", "1a", 0.5653, 0.7673, 0.8746], ["Ni", "1a", 0.9905, 0.7728, 0.8752], ["Ge", "1a", 0.418, 0.1056, 0.2084], ["Ge", "1a", 0.9111, 0.4384, 0.5416], ["S", "1a", 0.0112, 0.6132, 0.7884], ["S", "1a", 0.0123, 0.6848, 0.1215], ["S", "1a", 0.013, 0.0182, 0.7149], ["S", "1a", 0.2683, 0.1864, 0.3525], ["S", "1a", 0.2702, 0.2492, 0.983], ["S", "1a", 0.2702, 0.8805, 0.2886], ["S", "1a", 0.2816, 0.4382, 0.5412], ["S", "1a", 0.5161, 0.9271, 0.9594], ["S", "1a", 0.517, 0.525, 0.0356], ["S", "1a", 0.5183, 0.8604, 0.6295], ["S", "1a", 0.7645, 0.358, 0.3971], ["S", "1a", 0.7642, 0.6637, 0.4616], ["S", "1a", 0.7652, 0.2937, 0.767], ["S", "1a", 0.7876, 0.1048, 0.2079]], "relaxed_in": "r²SCAN", "starting_structure": "a guess, made by putting other elements into another crystal's structure, and relaxing or resizing it with learned potentials"}, "ground_state": {"method": "r²SCAN", "program": "our DFT code", "energy_above_hull_meV_per_atom": 15, "magnetic_order": "antiferromagnetic"}, "notes_on_the_results": {"notes": ["The gradient at Ni1 and Ni2 is less sure than the known error says. In our repeats of gradients over 0.3 × 10²¹ V/m² that passed our other checks, our DFT code's and VASP's sizes differed by over a quarter at 17 of 48 sites of Ni and 12 of 44 of Ir, against 4% of all others.", "Where the asymmetry is near 1, Vzz's sign and axis say little.", "The remaining notes are on the crystal's structure and ground state.", "The crystal's relaxation began in space group P6_3 with 24 atoms in the primitive cell, and didn't keep that symmetry.", "Without a U, the gap in r²SCAN of a compound with moments on an open d shell can be several times too narrow."]}, "run_times": {"this_property": ["Our DFT code, r²SCAN single point with electric field gradients (48 atoms, 48 k-points, spin-polarised): 6.8 min on 16 vCPUs (AMD EPYC)."]}}